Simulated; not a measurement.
{"formula": "Fe4NiIr", "space_group": "P2_1/m", "property": "Bader charges", "method": {"name": "r²SCAN, with Bader's analysis of the density", "program": "our DFT code", "known_error": "In our tests on over 100 crystals, our DFT code's and VASP's mean charges of an element differed by 0.01 e in the median, and by about 0.3 e at most, in perchlorates, where our DFT code's match a calculation with all the electrons."}, "notes": ["Sites are numbered by element in the order of the structure's list, and are given only where an element's atoms differ by 0.05 e or more.", "A Bader charge is not an oxidation state: in a salt it's usually smaller, and in an alloy it also counts how the atoms share the space.", "Our own script averages the atoms' charges, and gives any maximum of the density on a bond between two like atoms of a non-metal or metalloid to those atoms.", "Electrons between the atoms, as in an electride, count as an atom's unless the density has a maximum there.", "The values leave out spin–orbit coupling.", "The remaining notes are on the crystal's structure and ground state.", "r²SCAN puts the magnetic metals Cr, Fe and Co too low in energy beside many of their compounds, so one that has been made can seem unstable, most of all where that element is among its competing phases.", "The magnetic orders were compared without spin–orbit coupling, which is strong on Ir, and can change which is lowest.", "r²SCAN can give a metal moments that are too large, or that the real one lacks, and can choose the wrong order."], "values": {"mean_charges_e": {"Fe": 0.22, "Ni": -0.05, "Ir": -0.84}, "charges_of_unlike_sites_e": {"Fe1": 0.32, "Fe2": 0.15, "Fe3": 0.32, "Fe4": 0.1}, "mean_basin_volumes_Å3": {"Fe": 11.2, "Ni": 11.0, "Ir": 17.4}}, "structure": {"cell": {"a": 5.049, "b": 4.068, "c": 7.13, "beta": 91.34}, "sites": [["Fe", "2e", 0.0125, 0.25, 0.2433], ["Fe", "2e", 0.3315, 0.25, 0.9228], ["Fe", "2e", 0.512, 0.25, 0.2543], ["Fe", "2e", 0.8286, 0.25, 0.9212], ["Ni", "2e", 0.6441, 0.25, 0.5981], ["Ir", "2e", 0.1516, 0.25, 0.5877]], "relaxed_in": "r²SCAN", "starting_structure": "a calculated one from the Alexandria database"}, "ground_state": {"method": "r²SCAN", "program": "our DFT code", "energy_above_hull_meV_per_atom": 93, "magnetic_order": "ferromagnetic"}, "notes_on_the_results": {"notes": ["The remaining notes are on the crystal's structure and ground state.", "The crystal's relaxation began in space group P-1 with 12 atoms in the primitive cell, and ended within 0.03 Å of the higher symmetry of space group P2_1/m."]}, "run_times": {"this_property": ["Our DFT code, r²SCAN single point with Bader charges (12 atoms, 640 k-points, spin-polarised): 3.7 min on 16 vCPUs (Intel Xeon)."]}}